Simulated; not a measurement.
{"formula": "La3InO6", "space_group": "Cmc2_1", "property": "effective masses", "method": {"name": "r²SCAN without spin–orbit coupling or phonons, as the bare bands' conductivity masses, averaged over each edge's carriers at 300 K", "program": "The DFT code and BoltzTraP2 26.3.1", "known_error": "We have no test on bands as narrow as its holes', whose masses depend strongly on the functional, and whose real carriers often hop as small polarons, while in our tests the electrons' masses of 12 semiconductors were 8% off HSE06's."}, "notes": ["A carrier's mass is the harmonic mean over directions.", "The distance to the next band is the least at one k-point, among the states within 0.1 eV of the edge.", "Spin–orbit coupling on its heavy atoms can change the masses markedly.", "Coordinates of k are in the reciprocal axes of the conventional cell.", "The remaining notes are on the crystal's structure and ground state.", "The gap in r²SCAN is typically 20 to 30% too narrow, by our tests."], "structure": {"cell": {"a": 9.466, "b": 11.902, "c": 5.842}, "sites": [["La", "4a", 0, 0.1034, 0], ["La", "8b", 0.1958, 0.3934, 0.0432], ["In", "4a", 0, 0.314, 0.5678], ["O", "4a", 0, 0.2823, 0.2256], ["O", "4a", 0, 0.4681, 0.734], ["O", "8b", 0.1594, 0.0135, 0.2732], ["O", "8b", 0.1595, 0.2365, 0.7569]], "relaxed_in": "r²SCAN", "starting_structure": "a calculated one from the Alexandria database"}, "values": {"electron_mass_mₑ": 0.6, "electron_masses_by_direction_mₑ": {"along c": 0.55, "along b": 0.61, "along a": 0.63}, "electron_density_of_states_mass_mₑ": 0.58, "effective_density_of_conduction_states_at_300_K_per_cm3": 1.1e+19, "conduction_bottom_at": "Γ", "distance_to_the_next_conduction_band_eV": 1.26, "hole_mass_mₑ": 4.3, "hole_masses_by_direction_mₑ": {"along c": 2.2, "along b": 5.3, "along a": 16}, "hole_density_of_states_mass_mₑ": 8.3, "effective_density_of_valence_states_at_300_K_per_cm3": 6e+20, "valence_top_at": "zone-boundary point k = (0.5, 0.5, 0)", "distance_to_the_next_valence_band_eV": 0.0}, "ground_state": {"method": "r²SCAN", "program": "dft", "energy_above_hull_meV_per_atom": 29, "magnetic_order": "none"}, "run_times": {"this_property": ["r²SCAN single point with band energies, 5 runs (20 atoms, 32 k-points): from 12 s (bands at 39 k-points) to 67 s (bands at 320 k-points) on 16 vCPUs, summing to 3.5 min.", "r²SCAN single point with band energies, 2 runs (20 atoms, 32 k-points): 19 s (bands at 1 k-point) and 35 s (bands at 24 k-points) on 4 vCPUs (AMD EPYC).", "BoltzTraP2, band interpolation and Boltzmann transport (20 atoms, 10 bands, 519 irreducible k-points): 15 s on 4 vCPUs (Intel Xeon).", "Together these used 61 vCPU-minutes."]}}